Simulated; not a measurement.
{"formula": "Sr3Ni6Sb4P2", "space_group": "Immm", "property": "orbital make-up of the electronic states", "method": {"name": "r²SCAN, with Löwdin's projections of the states", "program": "our DFT code", "known_error": "In our tests on 61 crystals, our DFT code and VASP agreed within 0.05 eV on a centre and 1 point on a share nine times in ten, but another choice of orbitals often changes a share by 10 to 60% of itself, and typically moves a centre by 0.1 eV, or by 0.3 for an early metal's d and 0.7 for a metal's p."}, "notes": ["Our DFT code projects the states on free atoms' orbitals, made orthogonal by Löwdin's method, and our own script averages over energy, so counts and shares are approximate.", "A shell's centre is the mean energy of the middle 80% of its filled states, over all its element's atoms, and its marks are the means around their 10% and 90% points. Its count includes its share of the bonds, so a formally empty shell has one too.", "Energies are from the Fermi level, and states are counted down to −12 eV, or −17 for Sb 5s, Sb 5p and P 3p. A shell may have gaps between its marks, so its centre is a mean and needn't be a level. Weight in a distant band can pull a mark far out, and the centre too.", "Densities of states are of both spins, and are converged to about 5%, except beside narrow peaks and in dips. Those at the Fermi level are averaged over about 0.1 eV, so beside a steep edge they take in its tail.", "The rest of the states lies in shells that aren't named, such as most elements' outer s, or in no orbital, as between the atoms. Most metals' empty p shells aren't projected on, so their neighbours' counts and shares take in part of that weight.", "The empty d shell of Sr is projected on for the shares, and not for the counts.", "The d shell of Sr is wide enough to take in part of the neighbours' states, so its weight at the Fermi level can be too high.", "These states are calculated without spin–orbit coupling, which would split Sb 5p."], "structure": {"cell": {"a": 4.192, "b": 10.709, "c": 12.883}, "sites": [["Sr", "2a", 0, 0, 0], ["Sr", "4i", 0, 0, 0.3338], ["Ni", "4h", 0, 0.2127, 0.5], ["Ni", "8l", 0, 0.2706, 0.1338], ["Sb", "8l", 0, 0.3464, 0.3273], ["P", "4g", 0, 0.3895, 0]], "relaxed_in": "r²SCAN", "starting_structure": "a calculated one, made by putting other elements into a structure from the Materials Project or the Crystallography Open Database and relaxing it with the learned potential PET-OMat"}, "values": {"filled_shells": {"Ni 3d": {"electrons_per_atom": 9.0, "centre_eV": -2.05, "lower_mark_eV": -3.7, "upper_mark_eV": -0.9}, "Sb 5s": {"electrons_per_atom": 1.7, "centre_eV": -9.99, "lower_mark_eV": -11.3, "upper_mark_eV": -5.6}, "Sb 5p": {"electrons_per_atom": 3.9, "centre_eV": -3.49, "lower_mark_eV": -5.5, "upper_mark_eV": -0.9}, "P 3p": {"electrons_per_atom": 3.9, "centre_eV": -4.75, "lower_mark_eV": -6.8, "upper_mark_eV": -1.7}}, "states_at_the_fermi_level_per_eV_per_atom": 0.63, "mean_states_per_eV_per_atom_in_ranges_from_the_fermi_level": {"−1.5 to 0 eV": 0.86, "−0.3 to 0 eV": 0.53, "0 to 0.3 eV": 0.52, "0 to 1.5 eV": 0.4}, "shares_at_the_fermi_level_percent": {"Ni 3d": 51, "Sb 5p": 22, "Sr 4d": 13, "P 3p": 7, "Sb 5s": 2, "the rest": 6}, "states_at_the_fermi_level_per_eV_per_atom_of_its_element": {"Sr 4d": 0.4, "Ni 3d": 0.79, "Sb 5s": 0.048, "Sb 5p": 0.52, "P 3p": 0.32}}, "ground_state": {"method": "r²SCAN", "program": "our DFT code", "energy_above_hull_meV_per_atom": 63, "magnetic_order": "none"}, "notes_on_the_results": {"notes": ["Within 1.5 eV of the Fermi level the density of states, per eV and atom and averaged over about 0.1 eV, is highest (1.58) at −1.40 eV. Within 1.5 eV of the Fermi level it is lowest (0.28) at the upper end of that range."]}, "run_times": {"this_property": ["Our DFT code, r²SCAN single point with density of states, 2 runs (15 atoms, 9×9×9 k-mesh, 17×17×17 k-mesh for the density of states): 2.3 to 2.7 min each on 16 vCPUs (AMD EPYC).", "Of these, the runs added for the analysis of the shells (methods run: r²SCAN) used 43 vCPU-minutes.", "Of these, the runs added for the analysis of the Fermi level (methods run: r²SCAN) used 37 vCPU-minutes.", "A calculation may also rest on runs that weren't added for it."]}}